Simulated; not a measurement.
{"formula": "ZnSiSb2", "space_group": "I-42d", "property": "point defect", "of": {"defect": "interstitial Sb"}, "method": {"name": "r²SCAN+rVV10 supercell at one k-point, searched from several starting structures in PBEsol, corrected for its size, and set against HSE06's band edges", "program": "VASP 6.6.1, with our DFT code for the band edges and the permittivity, and pydefect 0.10.1 for the correction"}, "notes": ["Charges from +1 to −3 were calculated, in a supercell of 48 atoms whose images lie 11.2 Å apart. There, at one mean-value k-point, away from Γ, VASP relaxed 17 defect structures with PBEsol, and then, with r²SCAN+rVV10, the best at each charge that the defect held. A relaxation stops, often at its first step in the second functional, once it is predicted to gain under 4 meV more in the first or 8 meV in the second, and that gain is counted. One that runs out of steps may have up to 50 meV left. The size correction (after Kumagai and Oba) uses a static permittivity of 14.8 to 15.1 by axis.", "The remaining notes are on the crystal's structure and ground state.", "Without spin–orbit coupling, a narrow gap in r²SCAN+rVV10 of a compound of Sb, Te, Hg or Tl can be too wide as well as too narrow.", "With spin–orbit coupling a gap in r²SCAN+rVV10 is usually too narrow, so it needn't be nearer the real one than the gap without."], "caution": "Some of these results are doubtful; see the notes after them.", "structure": {"cell": {"a": 6.038, "c": 11.898}, "sites": [["Zn", "4a", 0, 0, 0], ["Si", "4b", 0, 0, 0.5], ["Sb", "8d", 0.2541, 0.25, 0.125]], "relaxed_in": "r²SCAN+rVV10", "starting_structure": "a calculated one from the Alexandria database"}, "values": {"host_band_gap_eV": 1.18, "stable_charges": [1, 0, -1], "transition_levels": [{"charges": "+1/0", "above_valence_band_eV": 0.28, "below_conduction_band_eV": 0.9}, {"charges": "0/-1", "above_valence_band_eV": 0.54, "below_conduction_band_eV": 0.64}], "formation_energy_with_fermi_level_at_valence_band_top_eV": {"+1": 2.9, "0": 3.18, "-1": 3.72, "-2": 5.21}, "formation_energy_with_fermi_level_in_mid_gap_eV": 3.13, "growth_for_these_energies": {"favours_the_defect": "most", "chemical_potentials_from_elements_at_0_K_eV": {"Sb": 0.0}, "in_equilibrium_with": ["the phases into which the crystal would decompose, in its place", "elemental Sb"]}, "opposite_growth": {"chemical_potentials_from_elements_at_0_K_eV": {"Sb": -0.06}, "in_equilibrium_with": ["the phases into which the crystal would decompose, in its place", "solid ZnSb₂ (structure by analogy)", "solid ZnSb from the Materials Project"], "adds_to_formation_energy_eV": 0.06}, "unpaired_electrons": {"+1": 0, "0": 1, "-1": 0}, "capture_of_a_carrier": {"charge_before": 0, "captures": "electron", "zero_phonon_line_eV": 0.64, "relaxation_energy_eV": 0.23, "mean_phonon_energy_meV": null, "huang_rhys_factor": null, "classical_barrier_to_nonradiative_capture_eV": null, "emission_peak_if_radiative_eV": 0.41, "emission_width_at_300_K_eV": 0.26}}, "ground_state": {"method": "r²SCAN+rVV10", "program": "our DFT code", "energy_above_hull_meV_per_atom": 40, "magnetic_order": "none"}, "notes_on_the_results": {"notes": ["Aligned by the mean electrostatic potential, HSE06's valence-band top lies 0.19 eV below r²SCAN+rVV10's, and its conduction-band bottom 0.16 eV above r²SCAN+rVV10's, whose gap is 0.83 eV with the supercell's settings. These values leave out spin–orbit coupling, which narrows the ground state's gap by 0.19 eV. Unless it is said below, a deep level stays put while those edges move, so its depth changes by that edge's shift.", "At a charge of −1, it has 1 Si at 2.52 Å, 1 Zn at 2.55 Å and 1 Sb at 2.72 Å, and one Sb atom has moved 1.5 Å away from it. At a charge of 0, with one unpaired electron and 51% of the atoms' spin on two Sb, it has 1 Si at 2.50 Å, 1 Sb at 2.75 Å and 2 Zn at 2.84 Å, and one Sb atom has moved 1.5 Å away from it. At a charge of +1, it has 1 Si at 2.54 Å, 1 Sb at 2.71 Å and 2 Zn at 2.83 to 2.87 Å, and one Sb atom has moved 1.5 Å away from it.", "At a charge of −3 it or the atoms near it can rearrange, but the best such structure that was found misses being stable by 0.41 eV where it comes nearest: it has 1 Si at 2.54 Å, 1 Zn at 2.62 Å and 2 Sb at 2.76 to 3.10 Å, and one Zn atom has moved 1.7 Å off its site.", "These energies put the crystal 40 meV per atom above its competing phases of other formulas, so it is taken as level with them, which narrows the chemical potentials' range or fixes them.", "At a charge of 0 the defect can capture an electron from the conduction-band bottom, which frees 0.64 eV. The atoms then rearrange, by 71.5 amu^½ Å in mass-weighted distance, and give 0.23 eV to phonons, so the emission peaks at 0.41 eV. An atom moves by 1.5 Å or more, so that distance is too long if a like site lies nearer. By the forces that set off that motion, the phonons' mean energy is 14 meV, and so the Huang–Rhys factor is 16. That makes the band 0.13 eV wide at half its height in the cold, and 0.26 eV at 300 K. The two states' parabolas cross 0.18 eV up, which is the classical barrier to capture without light. Any error in HSE06's gap passes into these energies. One pair of parabolas doesn't describe so long a move, so the phonons' energy, the Huang–Rhys factor and the barrier can't be trusted. In our tests in GaN, this method's emission peaks were 0.15 to 0.9 eV too low.", "These numbers aren't settled, and are only for information. With the Fermi level at the valence-band top, the formation energy came out at 6.48 eV at a charge of −3.", "At a charge of −2, where it isn't stable, the last carriers may be the band's own, which only so small a cell holds near the defect. Each charge's spin was chosen at a k-point that splits degenerate levels, and in PBEsol unless another came close there, so a higher one may be the true one. Only its likeliest places were calculated, so a lower one may have been missed. Only the nearest neighbours are listed, so longer bonds may be left out."], "on_the_method": {"known_error": "This sort of defect wasn't checked systematically, but donors' levels deeper than 0.1 eV were 0.4 eV from measured ones on average, and anion vacancies' 0.6 eV; formation energies were 0.5 eV off for Schottky and Frenkel pairs, nearly all in halides, and a like calculation of neutral oxygen vacancies was 0.8 eV off."}}, "run_times": {"this_property": ["Our DFT code, r²SCAN single point, 2 runs (8 atoms): 7 s (75 k-points) and 12 s (200 k-points) on 4 vCPUs (AMD EPYC).", "Our DFT code, r²SCAN single point with band energies, 2 runs (8 atoms, 5×5×5 k-mesh): 12 s (bands at 24 k-points) and 17 s (bands at 70 k-points) on 4 vCPUs (AMD EPYC).", "Our DFT code, HSE06 single point with band energies (8 atoms, 75 k-points, bands at 5 k-points): 73 s on 16 vCPUs (Intel Xeon).", "Our DFT code, r²SCAN single point with band energies (8 atoms, 5×5×5 k-mesh, bands at 4 k-points): 13 s on 4 vCPUs (Intel Xeon).", "Our DFT code, r²SCAN DFPT Γ-point phonons, permittivity and Born charges with their ground state (8 atoms, 5×5×5 k-mesh, 9×9×9 k-mesh for the density and further k-points of its own for the field's response): 2.8 min on 16 vCPUs (Intel Xeon).", "pydefect, finite-size charge corrections, 21 runs: 1 to 3 s each on 4 vCPUs (AMD EPYC), summing to 50 s.", "Its runs, timed or not, include those on the perfect crystal, and any on an element, but not those behind its hull of competing phases."]}}